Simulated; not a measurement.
{"formula": "Ag2ZnGeS4", "space_group": "I-4", "property": "elastic stiffness", "method": {"name": "r²SCAN, from the stresses under strains of about 1% with the atoms relaxed, at 0 K", "program": "dft", "known_error": "In our tests of r²SCAN on semiconductors and insulators without moments, the bulk modulus was typically 6% from the measured one (167 crystals), and the shear modulus 4%, mostly too high (57)."}, "notes": ["The constants are the independent ones, in Voigt's notation, with x along a and y in the plane of a and b.", "The first three moduli are a polycrystal's, as Hill's means of Reuss's and Voigt's bounds, and they give the sound speeds and the Debye temperature. The hydrostatic bulk modulus is a single crystal's, in the limit of zero pressure. The minimum conductivity is Cahill's estimate of what vibrations alone would carry in the same solid fully disordered, at high temperature, and isn't the crystal's.", "An elastically stable crystal can still have unstable vibrations.", "The remaining notes are on the crystal's structure and ground state.", "r²SCAN puts Cu's and Ag's filled d levels too high, so such a compound's gap is typically 0.6 to 1.1 eV too narrow, and can close."], "values": {"bulk_modulus_GPa": 65.7, "shear_modulus_GPa": 18.6, "young_modulus_GPa": 50.9, "poisson_ratio": 0.37, "elastically_stable": true, "elastic_constants_GPa": {"C11": 86.1, "C12": 58.9, "C13": 57.1, "C33": 75.3, "C44": 21.8, "C66": 30.4, "C16": -0.3}, "density_g_per_cm3": 4.66, "hydrostatic_bulk_modulus_GPa": 65.5, "bulk_modulus_bounds_GPa": [65.5, 66.0], "shear_modulus_bounds_GPa": [17.4, 19.8], "universal_anisotropy_index": 0.69, "bulk_over_shear_modulus": 3.54, "young_moduli_along_x_y_z_GPa": [37.1, 37.1, 30.3], "linear_compressibilities_along_x_y_z_per_TPa": [4.14, 4.14, 7.0], "longitudinal_sound_speed_km_per_s": 4.41, "transverse_sound_speed_km_per_s": 2.0, "mean_sound_speed_km_per_s": 2.25, "debye_temperature_K": 241, "minimum_lattice_thermal_conductivity_W_per_m_K": 0.6}, "measured": ["Measured on Ag2ZnGeS4 (tetragonal): density 4.6799 g/cm³ (calculated from X-ray lattice parameters).", "Measured on Ag2ZnGeS4 (tetragonal): density 4.6799 g/cm³ (calculated from X-ray cell)."], "structure": {"cell": {"a": 5.744, "c": 10.411}, "sites": [["Ag", "2a", 0, 0, 0], ["Ag", "2c", 0, 0.5, 0.25], ["Zn", "2b", 0, 0, 0.5], ["Ge", "2d", 0, 0.5, 0.75], ["S", "8g", 0.2101, 0.2598, 0.6275]], "relaxed_in": "r²SCAN", "starting_structure": "a calculated one from the Materials Project"}, "ground_state": {"method": "r²SCAN", "program": "dft", "energy_above_hull_meV_per_atom": 0, "magnetic_order": "none"}, "run_times": {"this_property": ["r²SCAN relaxation in a fixed cell for the elastic constants, 4 runs (8 atoms, 5×5×5 k-mesh): from 17 s (5 steps) to 72 s (7 steps) on 16 vCPUs, summing to 2.5 min.", "r²SCAN relaxation in a fixed cell for the elastic constants (8 atoms, 5×5×5 k-mesh, 2 steps): 12 s on 4 vCPUs (AMD EPYC).", "Together these used 40 vCPU-minutes."]}}